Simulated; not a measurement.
{"subject": "Diffusion of one Ge adatom on monolayer MoSe₂", "series": ["Adatoms on monolayer MoSe₂, in which the adatom changes", "Ge adatoms on free-standing monolayers, in which the monolayer changes"], "substrate": "The cell has Mo₁₆Se₃₂ and one adatom, in 13.22 × 13.22 Å at 60°, and is 18.8 Å high. The sheet is free-standing, with no atom held, and its unstrained r²SCAN+rVV10 lattice constant is 3.304 Å. The clean slab was relaxed in each semilocal method, also from one random shake, which found nothing lower by over 0.02 eV.", "method": {"r²SCAN+rVV10": "Plane-wave PAW in the DFT code, with a cutoff of 450 eV (the middle of a smooth one), 2 × 2 k-points centred on Γ, Gaussian smearing of 0.01 eV extrapolated to zero, and a dipole correction. Spin is collinear, with a free moment. Each site and saddle is converged to 0.03 eV/Å on DFT's own forces, and each saddle's DFT curvature along its path is negative or nearly zero, unless a doubt says otherwise. Forces had an SCF tolerance of 1e-6 eV an atom, which is looser than the default. Each energy had the default, and the program's search for lower electronic states.", "rev-vdW-DF2": "Converged in the same way at its own lattice constant (-0.0%), with a cutoff of 420 eV. Its points began at r²SCAN+rVV10's, and it had no search of its own for other sites or paths.", "PBEsol": "Converged in the same way at its own lattice constant (-1.1%), with a cutoff of 420 eV. r²SCAN+rVV10's points didn't give its barriers, so it had a search of its own, from those paths.", "HSE06+D3(BJ)": "Single points on r²SCAN+rVV10's structures, at 420 eV, with the search for lower electronic states. D3 has its published weights, under which its coefficients can jump along a path, so the barriers are HSE06's without it. Only each route's highest saddle was repeated.", "search": "The learned potential PET-MAD-S v1.6.0, corrected to this case's 25 r²SCAN+rVV10 points, proposed the structures. From 7 unlike places it found 1 site and traced 1 path between sites. Exchange with the surface's atoms isn't covered. Every energy here is DFT's, but which sites a saddle joins, and the stability of each point in other directions, rest on that corrected potential.", "left_out": "The energies have no zero-point or thermal part, and no spin–orbit coupling. The cell is neutral, and the surface has no defects but those named."}, "known_errors": ["Against 87 measured barriers on flat faces, mostly of metals, r²SCAN+rVV10's median error is 26% (0.08 eV), more often too high than too low, which misses our mark of 20%. Between cases that share an adatom or a substrate and differ by over 0.1 eV, it has the right order in 169 of 186 pairs, with a mean error of 47% of the mean difference. The measurements have errors too, and those of different laboratories sometimes differ severalfold. Only 9 of them aren't on metals (Ge(001), Si(001), TiO2(110), graphene), and there the median error is 31% (0.09 eV), or 26% in PBEsol.", "Against 26 measured adsorption energies of metal atoms, nearly all on metals, r²SCAN+rVV10's median error is 26% (0.53 eV; always guessing the measured median gives 15%), and it binds too strongly in 21. That misses our mark of 10%.", "A harder search from other starts, begun on another potential, was made for 10 random cases of this sort. It changed 1 of 8 barriers by over 0.03 eV (+0.03 eV), and 1 more had a value in only one of the searches. Rearranged structures are only met by chance, and it met one over 0.1 eV below the usual search's lowest in none of those cases. In one its lowest site was 0.4 eV (15%) higher.", "In 5 random cases on sheets, a wider cell changed barriers by a mean of 0.01 eV (2% of their mean size) and at most 0.02 eV, and adsorption energies by a mean of 0.03 eV (1% of their mean size) and at most 0.08 eV. In 1 case the larger cell gave no barrier."], "meanings": "An adsorption energy is from the clean slab and the free atom, and is negative where the atom binds. A barrier for hopping is the highest saddle on the lowest route that was found from the adatom's lowest site to a copy of it, less that site's energy. A structure counts as rearranged, and not as a site, if an atom of the slab has left its place, or if the adatom lies over 2 Å below where it would touch the slab from above (by covalent radii).", "doubts": ["Some of these results are doubtful; see the notes after them."], "energies_eV": {"barrier for hopping, in the easiest direction": {"r²SCAN+rVV10": 0.214, "rev-vdW-DF2": 0.159, "HSE06": 0.198}, "adsorption energy": {"r²SCAN+rVV10": -1.239, "rev-vdW-DF2": -1.226, "PBEsol": -1.329, "HSE06+D3(BJ)": -1.37}}, "not_found": ["PBEsol has no barrier for hopping in the easiest direction, as it didn't converge on a saddle at the top of the path."], "agreement_between_methods": ["The barrier for hopping spans 0.055 eV among these 3 methods, or 29% of their mean size.", "The adsorption energy spans 0.144 eV among these 4 methods, or 11% of their mean size.", "They agree on the sign of each energy that more than one of them gives."], "rates_per_second": {"about": "At 25, 100, 250 and 400 °C, for crossing one copy of that saddle from the site that its barrier counts from, by transition-state theory with no tunnelling or recrossing. Every method takes r²SCAN+rVV10's prefactors, which treat the adatom alone, on a held slab, as a quantum harmonic oscillator. The prefactors haven't been checked against measurements, and an error of 0.1 eV in a barrier changes a rate 49-fold at 25 °C and 5.6-fold at 400 °C.", "hopping, in the easiest direction": {"prefactor": "4.7e11, 4.7e11, 4.7e11, 4.7e11 (from vibrations of 0.7, 0.8 and 4.6 THz at the site, and 1.4 and 3.9 THz across the saddle)", "note": "The barrier is under 3 kT from 400 °C in rev-vdW-DF2. The motion is then no longer by separate hops, and the rate is only a scale.", "r²SCAN+rVV10": "1.1e8, 6.1e8, 4.1e9, 1.2e10", "rev-vdW-DF2": "9.7e8, 3.4e9, 1.4e10, 3.0e10", "HSE06": "2.1e8, 1.0e9, 5.9e9, 1.6e10", "fastest_over_slowest": "8.5, 5.5, 3.4, 2.6"}}, "routes_in_r²SCAN+rVV10": {"barrier for hopping, in the easiest direction": "Routes of this height span the whole plane. On the corrected potential one of them has 1 move, of 3.3 Å, and advances by (-3.3, 0.0) Å."}, "sites_and_saddles_in_r²SCAN+rVV10": {"lowest site": {"place": "the site above Se", "nearest_neighbours_A": "1 Se at 2.43", "height_over_the_clean_slab's_outermost_atom_A": 2.39, "most_displaced_atom_of_the_slab": "Mo, by 0.04 Å", "adatom's_Bader_charge_e": 0.19, "adatom's_Hirshfeld_moment_muB": 1.33, "cell's_moment_muB": 2.0, "highest_filled_and_lowest_empty_level_at_the_sampled_k_points_from_the_vacuum_eV": {"r²SCAN+rVV10": [-4.86, -3.88], "HSE06+D3(BJ)": [-4.97, -3.67]}, "atoms_around_the_adatom_A": "Ge 0.00 0.00 0.00; Se 0.11 -0.06 -2.42; Se -3.19 -0.06 -2.39; Se -1.53 2.80 -2.39; Se -1.54 -2.92 -2.39; Se 1.77 2.80 -2.39; Se 1.77 -2.92 -2.39; Se 3.42 -0.06 -2.39"}, "saddle of the hop": {"energy_over_the_lowest_site_eV": 0.214, "place": "0.9 Å from a bond's middle", "nearest_neighbours_A": "2 Se at 2.59", "height_over_the_clean_slab's_outermost_atom_A": 2.05, "most_displaced_atom_of_the_slab": "Se, by 0.04 Å", "adatom's_Bader_charge_e": 0.37, "adatom's_Hirshfeld_moment_muB": 0.94, "cell's_moment_muB": 2.0, "highest_filled_and_lowest_empty_level_at_the_sampled_k_points_from_the_vacuum_eV": {"r²SCAN+rVV10": [-4.29, -3.88], "HSE06+D3(BJ)": [-4.37, -3.63]}, "adatom's_rough_share_of_the_motion_along_the_path": 0.91, "atoms_around_the_adatom_A": "Ge 0.00 0.00 0.00; Se -1.62 0.02 -2.02; Se 1.63 0.02 -2.01; Se 0.01 -2.87 -2.05; Se 0.01 2.88 -2.04; Mo 0.01 -0.97 -3.71"}}, "in_the_other_searches": {"PBEsol": {"lowest site": {"place": "0.9 Å from the site above Mo", "nearest_neighbours_A": "1 Se at 2.48, 1 Se at 2.49", "size_of_the_adatom's_moment_muB": 0.0}}}, "clean_surface": {"band_edges_on_a_Γ_centred_3x3_mesh_from_the_vacuum_eV": {"r²SCAN+rVV10": [-5.58, -4.01], "HSE06+D3(BJ)": [-5.72, -3.81]}, "the_same_at_the_k_points_of_the_adatom's_runs,_which_can_miss_the_edges": {"r²SCAN+rVV10": [-5.69, -3.86], "HSE06+D3(BJ)": [-5.86, -3.64]}}, "free_atom": {"moment_muB": {"r²SCAN+rVV10": 2.0, "rev-vdW-DF2": 2.0, "PBEsol": 2.0, "HSE06+D3(BJ)": 2.0}}, "notes_on_the_results": {"doubts": ["For the saddle of the hop, the program warned in rev-vdW-DF2 of cancelled moments.", "In rev-vdW-DF2 the spin differs between a site and its saddle. The barrier assumes that it changes freely, and a crossing of the two states elsewhere on the path could lie higher.", "The methods give the adatom unlike spins at its lowest site, with 1.3 μB in r²SCAN+rVV10, 1.3 μB in rev-vdW-DF2, 0.0 μB in PBEsol and 1.3 μB in HSE06+D3(BJ)."]}, "run_times": ["r²SCAN+rVV10 scan of a sheet's lattice constant in the DFT code (3 atoms): 17 s on 8 vCPUs (AMD EPYC).", "r²SCAN+rVV10 relaxation of a clean slab (48 atoms): 177 s on 16 vCPUs (AMD EPYC).", "search for sites and paths on the learned potential PET-MAD-S v1.6.0 (49 atoms): 42 s on 8 vCPUs (Intel Xeon).", "r²SCAN+rVV10 single points that steer the search in the DFT code, 5 runs (49 atoms): 16 to 21 s each on one H100.", "search for sites and paths on the learned potential PET-MAD-S v1.6.0, corrected to the DFT points so far, 9 runs (49 atoms): 70 to 180 s each on 8 vCPUs (AMD EPYC).", "r²SCAN+rVV10 points that settle a minimum, and its search for lower states, in the DFT code (49 atoms): 34 s on one H100.", "r²SCAN+rVV10 points that settle a saddle, and its search for lower states, in the DFT code (49 atoms): 88 s on one H100.", "r²SCAN+rVV10 single point of a clean slab, with the search for lower states, in the DFT code (48 atoms): 176 s on 16 vCPUs (AMD EPYC).", "r²SCAN+rVV10 states of a free atom in the DFT code (1 atoms): 199 s on 8 vCPUs (Intel Xeon).", "r²SCAN+rVV10 single point of a clean slab, for its band edges, in the DFT code (48 atoms): 9 s on one H200.", "r²SCAN+rVV10 single points for the adatom's vibrations in the DFT code, 2 runs (49 atoms): 23 to 31 s each on one H100.", "rev-vdW-DF2 scan of a sheet's lattice constant in the DFT code (3 atoms): 22 s on 8 vCPUs (AMD EPYC).", "rev-vdW-DF2 relaxation of a clean slab, 2 runs (48 atoms): 13 to 74 s each on 16 vCPUs (AMD EPYC).", "rev-vdW-DF2 single point of a clean slab, with the search for lower states, in the DFT code (48 atoms): 49 s on 16 vCPUs (AMD EPYC).", "rev-vdW-DF2 states of a free atom in the DFT code (1 atoms): 137 s on 8 vCPUs (AMD EPYC 9755).", "rev-vdW-DF2 points that settle a minimum, and its search for lower states, in the DFT code (49 atoms): 40 s on one H100.", "rev-vdW-DF2 points that settle a saddle, and its search for lower states, in the DFT code (49 atoms): 185 s on one H100.", "PBEsol scan of a sheet's lattice constant in the DFT code (3 atoms): 14 s on 8 vCPUs (AMD EPYC).", "PBEsol relaxation of a clean slab, 2 runs (48 atoms): 9 to 67 s each on 16 vCPUs (AMD EPYC).", "PBEsol single point of a clean slab, with the search for lower states, in the DFT code (48 atoms): 39 s on 16 vCPUs (AMD EPYC).", "PBEsol states of a free atom in the DFT code (1 atoms): 44 s on 8 vCPUs (Intel Xeon).", "PBEsol points that settle a minimum, and its search for lower states, in the DFT code, 3 runs (49 atoms): 29 to 46 s each on one H100.", "PBEsol points that settle a saddle, and its search for lower states, in the DFT code, 7 runs (49 atoms): 31 to 137 s each on one H100.", "PBEsol single points that steer the search in the DFT code, 2 runs (49 atoms): 10 to 14 s each on one H100.", "HSE06+D3(BJ) single point of a clean slab, with the search for lower states, in the DFT code (48 atoms): 41 s on one H200.", "HSE06+D3(BJ) states of a free atom in the DFT code (1 atoms): 88 s on 8 vCPUs (AMD EPYC).", "HSE06+D3(BJ) single point of a clean slab, for its band edges, in the DFT code (48 atoms): 15 s on one H200.", "HSE06+D3(BJ) single points, with the search for lower states, in the DFT code (49 atoms): 97 s on one H100."]}